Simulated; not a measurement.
{"formula": "PdAuBi2", "space_group": "P-3m1", "property": "Mössbauer parameters", "of": {"nucleus": "197Au"}, "method": {"name": "r²SCAN", "program": "dft", "known_error": "Those of linear gold(I) were 11 to 38% too small, and those of square-planar gold(III) up to 1.9 mm/s off, most of all where the measured one is near zero."}, "notes": ["Spin–orbit coupling is left out, which can move the gradients at and beside Au and Bi. In our tests it moved some heavy elements' by next to nothing, and Bi's in Bi₂Se₃ by over half."], "structure": {"cell": {"a": 4.452, "c": 5.634}, "sites": [["Pd", "1a", 0, 0, 0], ["Au", "1b", 0, 0, 0.5], ["Bi", "2d", "1/3", "2/3", 0.225]], "relaxed_in": "r²SCAN", "starting_structure": "a calculated one from the Open Quantum Materials Database"}, "values": {"sites": {"Au": {"isomer_shift_mm_per_s": null, "quadrupole_splitting_mm_per_s": -1.88, "Vzz_1e21_V_per_m2": -17.7, "asymmetry": 0, "Vzz_axis": "along c (towards a neighbouring Pd)"}}}, "ground_state": {"method": "r²SCAN", "program": "dft", "energy_above_hull_meV_per_atom": 0, "magnetic_order": "none"}, "notes_on_the_results": {"notes": ["The parameters are for atoms at rest. Velocities are for the γ ray of 77.3 keV. The splitting has the sign of eQVzz, for the ground level's tabulated quadrupole moment Q of +547 mb (Stone, IAEA, INDC(NDS)-0833, 2021).", "At Au the isomer shift comes out as +2.09 mm/s.", "By Löwdin's projections in the DFT code, Au's d orbitals hold 9.69 electrons, and dxy + dx²−y² − (dxz + dyz)/2 − dz² is 0.00, with z along the axis of Vzz. These counts move charge from anions to cations, so they compare only between sites with like neighbours, and to about 0.03 electron. A positive imbalance makes Vzz more positive, but uneven p orbitals, which aren't counted, often outweigh it.", "The isomer shift is against a source in Pt, from the density at the nucleus by a straight line that is fitted to the measured shifts of 12 sites. It misses those by nearly a fifth of their range, so the shift isn't given as a value."]}, "run_times": {"this_property": ["r²SCAN single point with electric field gradients (4 atoms, 12,348 k-points): 2.6 min on 4 vCPUs (Intel Xeon).", "r²SCAN single point with electric field gradients on a coarser k-mesh as a check (4 atoms, 3,888 k-points): 61 s on 4 vCPUs (Intel Xeon).", "r²SCAN single point (4 atoms, 2,304 k-points): 24 s on 4 vCPUs (AMD EPYC).", "Together these used 16 vCPU-minutes."]}}